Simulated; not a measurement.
{"formula": "RbNaS", "space_group": "P4/nmm", "property": "surface energy and band edges", "of": {"face": "(1 0 0)", "termination": "half a plane of RbNaS, with RbNaS at 2.33 Å beneath it as cut"}, "method": {"name": "r²SCAN+rVV10 on a slab, with HSE06 for the band edges that are marked so", "program": "dft", "known_error": "In our tests on ten faces, ionisation energies were on average 0.4 eV off in HSE06 and 0.8 in r²SCAN, and up to 1.1 and 1.7 too low (MgO), and seven faces' affinities 0.3 and 0.4 eV off on average, and up to 0.9 and 1.2; the surface energy is untested."}, "notes": ["The band edges are the crystal's own, and leave out the face's states in the gap.", "The cut leaves half of one plane on each side, and a face that ends in a whole plane can have very different values.", "The cut breaks 11.4 Rb–S (3.47 Å) and 5.7 Na–S (2.80 Å) bonds per nm², for the two new faces together.", "The slab is bare and stoichiometric. A learned potential (PET-OMat) chose its cut and starting positions, from which r²SCAN+rVV10 relaxed it, with its middle held. A reconstruction may have been missed.", "The remaining notes are on the crystal's structure and ground state.", "The gap in r²SCAN+rVV10 is typically 20 to 30% too narrow, by our tests."], "caution": "The crystal's structure or ground state is in some doubt; see the notes after the results.", "structure": {"origin_choice": 2, "cell": {"a": 4.664, "c": 7.508}, "sites": [["Rb", "2c", 0.25, 0.25, 0.3509], ["Na", "2a", 0.75, 0.25, 0], ["S", "2c", 0.25, 0.25, 0.7943]], "relaxed_in": "r²SCAN+rVV10", "starting_structure": "a measured one from the Crystallography Open Database", "slab": {"atoms": 60, "thickness_A": 23.3, "surface_cell": {"a": 4.66, "b": 15.02, "gamma": 90.0}}}, "values": {"surface_energy_J_per_m2": 0.53, "ionisation_energy_eV": 3.95, "electron_affinity_eV": 0.97, "ionisation_energy_hse06_eV": 4.3, "electron_affinity_hse06_eV": 0.83, "gap_at_face_eV": 1.69, "filled_surface_states_above_valence_top_eV": 0.71, "empty_surface_states_below_conduction_bottom_eV": 0.58, "tensile_surface_stress_averaged_over_directions_N_per_m": 0.0, "outer_atoms_move_out_from_slab_middle_A": {"Rb": 0.02, "Na": -0.03, "S": -0.26}}, "ground_state": {"method": "r²SCAN+rVV10", "program": "dft", "energy_above_hull_meV_per_atom": 0, "magnetic_order": "none"}, "notes_on_the_results": {"notes": ["Another cut of this face gives 0.49 J/m².", "The remaining notes are on the crystal's structure and ground state.", "Learned potentials relaxed some other structures of this formula and put them higher, and DFT didn't calculate them, so one may still be lower."]}, "run_times": {"this_property": ["The learned potential PET-OMat, first guess at the structure, which DFT may not use (6 atoms): 13 s on 4 vCPUs (AMD EPYC).", "The learned potential PET-OMat, screening and relaxations of candidate slabs, 3 runs (at most 128 atoms): from 37 s (1 face) to 2.6 min (12 faces) on 16 vCPUs, summing to 4.0 min.", "r²SCAN+rVV10 relaxation in a fixed cell (12 atoms, 16 k-points, cell with vacuum, 3 steps): 12 s on 4 vCPUs (Intel Xeon).", "r²SCAN+rVV10 relaxation in a fixed cell, 7 runs (cell with vacuum): from 11 s (18 atoms, 16 k-points, 2 steps) to 75 s (60 atoms, 8 k-points, 5 steps) on 16 vCPUs, summing to 3.0 min.", "r²SCAN+rVV10 single point, 11 runs: from 6 s (6 atoms, 100 k-points) to 40 s (36 atoms, 3 k-points, cell with vacuum) on 4 vCPUs (Intel Xeon), summing to 2.7 min.", "r²SCAN+rVV10 single point, 5 runs (cell with vacuum): from 6 s (30 atoms, 15 k-points) to 60 s (60 atoms, 10 k-points) on 16 vCPUs, summing to 2.2 min.", "r²SCAN+rVV10 single point with band energies, 4 runs (cell with vacuum): from 6 s (18 atoms, 25 k-points, bands at 17 k-points) to 55 s (36 atoms, 15 k-points, bands at 22 k-points) on 16 vCPUs, summing to 2.2 min.", "r²SCAN+rVV10 single point with band energies (6 atoms, 75 k-points, bands at 1 k-point): 6 s on 4 vCPUs (Intel Xeon).", "HSE06 single point with band energies (6 atoms, 75 k-points, bands at 1 k-point): 13 s on 16 vCPUs (Intel Xeon).", "HSE06 single point, 4 runs (cell with vacuum): from 9 s (12 atoms, 9 k-points) to 73 s (24 atoms, 6 k-points) on 16 vCPUs, summing to 2.5 min.", "Together these used 4.0 vCPU-hours.", "These runs were for 4 cuts of its faces together."]}}